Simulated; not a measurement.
{"formula": "YScO3", "space_group": "Ibca", "property": "point defect", "of": {"defect": "O vacancy", "site": ["O", "16f", 0.1163, 0.1082, 0.1616]}, "method": {"name": "DD-RSH-CAM supercell at one k-point, with the atoms relaxed from where r²SCAN left them after a search in PBEsol, and corrected for its size, with r²SCAN's changes of energy in a larger supercell of 160 atoms", "program": "VASP 6.6.1, with our DFT code for the band gap and the permittivities, and pydefect 0.10.1 for the correction", "known_error": "Seven anion vacancies' levels were 0.2 eV from measured ones on average; those tests had no larger supercell and no relaxation in the hybrid."}, "notes": ["The remaining notes are on the crystal's structure and ground state.", "The gap in r²SCAN is typically 20 to 30% too narrow, by our tests."], "caution": "Some of these results are doubtful; see the notes after them.", "values": {"host_band_gap_eV": 6.94, "stable_charges": [2, 1, 0, -1, -2], "further_charges_may_be_stable": true, "transition_levels": [{"charges": "+2/+1", "above_valence_band_eV": 4.26, "below_conduction_band_eV": 2.68}, {"charges": "+1/0", "above_valence_band_eV": 5.2, "below_conduction_band_eV": 1.74}, {"charges": "0/-1", "above_valence_band_eV": 6.29, "below_conduction_band_eV": 0.65}, {"charges": "-1/-2", "above_valence_band_eV": 6.65, "below_conduction_band_eV": 0.3}], "capture_of_a_carrier": {"charge_before": 1, "captures": "hole", "zero_phonon_line_eV": 4.26, "relaxation_energy_eV": 1.14, "mean_phonon_energy_meV": 56, "huang_rhys_factor": 20.5, "classical_barrier_to_nonradiative_capture_eV": 2.14, "emission_peak_if_radiative_eV": 3.12, "emission_width_at_300_K_eV": 0.67}}, "structure": {"cell": {"a": 10.187, "b": 10.213, "c": 10.293}, "sites": [["Y", "8d", 0.25, 0.0322, 0], ["Y", "8e", 0, 0.25, 0.0361], ["Sc", "8b", 0.25, 0.25, 0.25], ["Sc", "8c", 0.4626, 0, 0.25], ["O", "16f", 0.1098, 0.1505, 0.8744], ["O", "16f", 0.1163, 0.1082, 0.1616], ["O", "16f", 0.1577, 0.1224, 0.6182]], "relaxed_in": "r²SCAN", "starting_structure": "an ordered model of a disordered alloy, made by putting other elements into a structure from the Materials Project or the Crystallography Open Database and relaxing it with the learned potential PET-OMat"}, "ground_state": {"method": "r²SCAN", "program": "our DFT code", "energy_above_hull_meV_per_atom": 38, "magnetic_order": "none"}, "notes_on_the_results": {"notes": ["Charges from +2 to −4 were calculated, in a supercell of 80 atoms whose images lie 10.2 Å apart. There, at one mean-value k-point, away from Γ, VASP relaxed 53 defect structures with PBEsol, and then, with r²SCAN, the best at each charge that the defect held. A relaxation stops, often at its first step in the second functional, once it is predicted to gain under 4 meV more in the first or 8 meV in the second, and that gain is counted. One that runs out of steps may have up to 50 meV left. The size correction (after Kumagai and Oba) uses a static permittivity of 14.6 to 17.7 by axis. Each of three sites of O had its own search through the charges. The numbers here are for the site O2, on which the defect costs least in r²SCAN, to within 0.1 eV, in mid-gap.", "VASP then relaxed the perfect cell and seven of the defect's structures in DD-RSH-CAM, on the same lattice. The perfect cell's atoms moved by up to 0.02 Å, which gained 0.06 eV, and the defect's structures were given the same moves beforehand. The valence-band top is the perfect cell's highest level, moved by r²SCAN's step from its k-point to the true top. The gap of 6.94 eV is DD-RSH-CAM's by our DFT code on r²SCAN's structure, plus the 0.01 eV by which relaxing widened it at the cell's k-point. DD-RSH-CAM's share of exact exchange falls from 100% at short range to 25% at long range, which is the inverse of the crystal's electronic permittivity, and is half way between at 0.3 Å.", "The study in r²SCAN has these doubts. The energy at a charge of −4 turns on whether one of its orbitals shifts with a band edge from r²SCAN to HSE06, so neither that nor its levels are settled. A charge more negative than −2 would be unusual for this defect, and isn't counted. Whether a charge more negative than −2 is stable isn't known, since that turns on an energy that this method can't give. The hybrid started only from its structures, so a level beside a charge of −3 isn't settled here either.", "With r²SCAN, VASP also relaxed the states that are stable or nearly so in a larger supercell, of 160 atoms whose images lie 14.4 Å apart, and corrected them likewise. That changed their energies by +0.01 eV at +2, +0.01 eV at +1, +0.02 eV at 0, +0.04 eV at −1, +0.09 eV at −2, +0.20 eV at −3 and 0.00 eV at −4. DD-RSH-CAM wasn't run in that cell, and its energies at those charges are given the same changes. A still larger cell might move a level by up to as much again, either way.", "As the Fermi level rises through the gap, the defect's charge seems to go from +2 to +1, then 0, then −1, then −2, then −4. (+2/+1) lies 4.26 eV above the valence-band top and 2.68 eV below the conduction-band bottom. (+1/0) lies 5.20 eV above the valence-band top and 1.74 eV below the conduction-band bottom. (0/−1) lies 6.29 eV above the valence-band top and 0.65 eV below the conduction-band bottom. (−1/−2) lies 6.65 eV above the valence-band top and 0.30 eV below the conduction-band bottom. (−2/−4) isn't settled, and came out 6.68 eV above the valence-band top and 0.26 eV below the conduction-band bottom. It takes more than one electron at once, but there the charge −3 lies 0.01 eV higher, so near that a negative U isn't shown.", "Counting from the valence-band top, the study from r²SCAN's energies, in HSE06's gap of 5.6 eV, has (+2/+1) at 3.24 eV; (+1/0) at 4.18 eV; (0/−1) at 5.08 eV; (−1/−2) at 5.44 eV; (−2/−3) at 5.49 eV; (−3/−4) at 5.56 eV. That puts (+2/+1) 2.38 eV, (+1/0) 1.44 eV, (0/−1) 0.54 eV, (−1/−2) 0.17 eV, (−2/−3) 0.13 eV and (−3/−4) 0.05 eV below HSE06's conduction-band bottom. Not all of that study's levels are settled.", "At a charge of +2, its 2 nearest Sc (at first 2.12 to 2.19 Å away) move about 0.3 Å outwards, and its 2 nearest Y (at first 2.26 to 2.29 Å away) move about 0.25 Å outwards. At a charge of +1, with one unpaired electron and 73% of the atoms' spin on two Y and two Sc, its 2 nearest Sc (at first 2.12 to 2.19 Å away) move about 0.2 Å outwards, and its 2 nearest Y (at first 2.26 to 2.29 Å away) move about 0.1 Å outwards. At a charge of 0, its 2 nearest Sc (at first 2.12 to 2.19 Å away) move about 0.1 Å outwards, and its 2 nearest Y (at first 2.26 to 2.29 Å away) move about 0.05 Å outwards. At a charge of −1, with one unpaired electron and 53% of the atoms' spin on two Sc, its 2 nearest Sc (at first 2.12 to 2.19 Å away) move about 0.05 Å outwards, and its 2 nearest Y (at first 2.26 to 2.29 Å away) move by under 0.05 Å on average. At a charge of −2, with two unpaired electrons and 70% of the atoms' spin on four Sc and two Y, its 2 nearest Sc (at first 2.12 to 2.19 Å away) move about 0.05 Å outwards, and its 2 nearest Y (at first 2.26 to 2.29 Å away) move by under 0.05 Å on average.", "The defect's own relaxation in DD-RSH-CAM gained 0.04 eV at +2, 0.05 eV at +1, 0.01 eV at 0, 0.02 eV at −1, 0.04 eV at −2, 0.06 eV at −3 and 0.06 eV at −4.", "At a charge of +1 the defect can capture a hole from the valence-band top, which frees 4.26 eV. The atoms then move, by 2.4 amu^½ Å in mass-weighted distance, and give 1.14 eV to phonons, so the emission peaks at 3.12 eV. Of that relaxation, 0.37 eV is the correction for the cell's size, mostly for the ions' polarisation beyond it. The motion and its forces are only those within the cell. By the forces that set off that motion, the phonons' mean energy is 56 meV, and so the Huang–Rhys factor is 20. That makes the band 0.59 eV wide at half its height in the cold, and 0.67 eV at 300 K. The two states' parabolas cross 2.1 eV up, which is the classical barrier to capture without light. Any error in DD-RSH-CAM's gap passes into these energies. Stiff modes rule the phonons' mean energy, so the Huang–Rhys factor is a lower bound. This hybrid's light wasn't checked against measurement.", "That near the conduction-band bottom, and at so high a charge, (−1/−2) and (−2/−4) may not lie in the gap at all, given the error of the correction for the cell's size. At a charge of −4 the defect has more electrons than its kind usually holds. The extra electrons may be trapped on the host's atoms beside it, and no run shows whether they would be lower if trapped far away.", "The levels on the other sites are only for information, and are from r²SCAN's energies in the first supercell, counted from HSE06's valence-band top. On O1 it costs 0.18 eV more in mid-gap, and has (+2/+1) at 3.09 eV; (+1/0) at 4.08 eV; (0/−1) at 4.97 eV; (−1/−2) at 5.33 eV; (−2/−3) at 5.45 eV. On O3 it costs 0.24 eV more in mid-gap, and has (+2/+1) at 3.06 eV; (+1/0) at 4.07 eV; (0/−1) at 5.05 eV; (−1/−2) at 5.37 eV; (−2/−3) at 5.41 eV.", "Each charge's spin was chosen at a k-point that splits degenerate levels, and in PBEsol unless another came close there, so a higher one may be the true one. An element's sites are numbered in the order in which the structure lists them.", "In the study in r²SCAN, the last electron at a charge of −1 and −2 is bound hardly more deeply, if at all, than one that traps itself in the perfect crystal, which gains 0.47 eV with its self-interaction avoided. So it may belong or pass to the host, and those charges may not be stable. In our tests on nine oxides of Zn, Cd or main-group metals, DD-RSH-CAM's gap was always wider than the measured one, by 0.7 eV on average. So this gap may be too wide, and levels may lie nearer one edge or both than is given.", "The remaining notes are on the crystal's structure and ground state.", "Another structure of this formula, one from the Materials Project in space group Pnma, lies 23 meV per atom below the crystal."]}, "run_times": {"this_property": ["Our DFT code, r²SCAN DFPT permittivity and Born charges with their ground state (40 atoms, 3×3×3 k-mesh, further k-points of its own for the field's response): 41 s on 16 vCPUs (AMD EPYC).", "Our DFT code, RPA@r²SCAN dielectric matrix at one q-point with its ground state (40 atoms, 1 k-point, 2,234 empty bands, 100 eV screening cutoff): 60 s on 16 vCPUs (AMD EPYC).", "Our DFT code, DD-RSH-CAM single point (40 atoms, 16 k-points): 99 s on 16 vCPUs (AMD EPYC).", "Our DFT code, DD-RSH-CAM's screened stand-in single point with band energies (40 atoms, 16 k-points, bands at 5 k-points): 3.8 min on 16 vCPUs (AMD EPYC).", "Our DFT code, r²SCAN single point (40 atoms, 3×3×3 k-mesh): 17 s on 4 vCPUs (AMD EPYC).", "Our DFT code, HSE06 single point with band energies (40 atoms, 16 k-points, bands at 5 k-points): 5.4 min on 16 vCPUs (Intel Xeon).", "Our DFT code, r²SCAN single point with band energies (40 atoms, 32 k-points, bands at 4 k-points): 28 s on 4 vCPUs (Intel Xeon 6975P-C).", "Our DFT code, r²SCAN DFPT Γ-point phonons, permittivity and Born charges with their ground state (40 atoms, 3×3×3 k-mesh, further k-points of its own for the field's response): 7 s on one H100 GPU.", "pydefect, finite-size charge corrections, 82 runs: 2 to 4 s each on 4 vCPUs, summing to 4.0 min.", "Its runs, timed or not, include those on the perfect crystal, and the semilocal search for the defect's structures."]}}